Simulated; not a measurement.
{"formula": "BaHfBi2", "space_group": "R-3m", "property": "plasma frequency and Fermi velocity", "method": {"name": "r²SCAN+rVV10", "program": "The DFT code and BoltzTraP2 26.3.1", "known_error": "In our tests on 28 metals, its plasma frequencies missed the measured ones by 13% in the median and were mostly too high, most of all in the magnets Fe and FeSn, at 1.7 and 2.6 times the measured."}, "notes": ["BoltzTraP2 interpolated the bands from 438 irreducible k-points. The sums over the Fermi surface are at 300 K, without spin–orbit coupling. The plasma frequency is Drude's, unscreened. All electrons are taken to have one mean free path λ, which isn't calculated. Correlations that make electrons heavier are left out."], "structure": {"cell": {"a": 4.428, "c": 23.781}, "sites": [["Ba", "3a", 0, 0, 0], ["Hf", "3b", 0, 0, 0.5], ["Bi", "6c", 0, 0, 0.2342]], "relaxed_in": "r²SCAN+rVV10", "starting_structure": "a calculated one from the Alexandria database"}, "values": {"plasma_frequency_eV": 2.17, "rms_fermi_velocity_1e5_m_per_s": 5.83, "resistivity_times_mean_free_path_1e-16_ohm_m2": 62.7, "lowest_plasma_frequency_eV": 1.93, "highest_plasma_frequency_eV": 2.28, "resistivity_times_mean_free_path_along_best_axis_1e-16_ohm_m2": 57.6, "resistivity_times_mean_free_path_along_worst_axis_1e-16_ohm_m2": 76.3}, "ground_state": {"method": "r²SCAN+rVV10", "program": "dft", "energy_above_hull_meV_per_atom": 13, "magnetic_order": "none"}, "notes_on_the_results": {"notes": ["The plasma frequency is 2.28 eV in the ab plane and 1.93 along c, with a root mean square of 2.17. On their own k-mesh, these sums have 0.18 states per eV and atom at the Fermi level.", "The resistivity times λ is 57.6 × 10⁻¹⁶ Ω m² in the ab plane and 76.3 along c, with a harmonic mean of 62.7.", "The remaining notes are on the crystal's structure and ground state.", "Spin–orbit coupling takes the ground state's density of states at the Fermi level from 0.18 to 0.23 per eV per atom."]}, "run_times": {"this_property": ["r²SCAN+rVV10 single point with band energies, 2 runs (4 atoms, 392 k-points): 12 s (bands at 66 k-points) and 19 s (bands at 169 k-points) on 4 vCPUs (Intel Xeon).", "r²SCAN+rVV10 single point with band energies, 3 runs (4 atoms, 392 k-points): from 6 s (bands at 320 k-points) to 8 s (bands at 438 k-points) on 16 vCPUs (AMD EPYC), summing to 22 s.", "BoltzTraP2, band interpolation and Boltzmann transport, 3 runs (4 atoms, 4 bands): from 4 s (66 irreducible k-points) to 8 s (438 irreducible k-points) on 4 vCPUs (Intel Xeon), summing to 18 s.", "Together these used 9.1 vCPU-minutes."]}}